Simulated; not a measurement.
{"formula": "BiCoFeO5", "space_group": "Pbam", "property": "magnetic moments under pressure", "method": {"name": "r²SCAN+U (U = 2.3 eV on Co and 2.5 eV on Fe), from cells of slightly less and more volume with the shape and atoms relaxed, at 0 K", "program": "dft", "known_error": "In our tests of r²SCAN on three strongly magnetic metals, the net moment's fall with pressure was within 12% of the measured one in two of them, but three times too small in YFe₂, and in 29 crystals whose d ln m/d ln V was 1 or more, another meta-GGA found no magnetic order in half, and typically differed by a factor of two in the rest."}, "notes": ["The values leave out spin–orbit coupling.", "The remaining notes are on the crystal's structure and ground state.", "r²SCAN+U can choose the wrong magnetic order, or give one to a crystal that really has none."], "caution": "The crystal's structure or ground state is in some doubt; see the notes after the results.", "structure": {"cell": {"a": 7.372, "b": 8.444, "c": 5.729}, "sites": [["Bi", "4g", 0.151, 0.3335, 0], ["Co", "4e", 0, 0, 0.2508], ["Fe", "4h", 0.1207, 0.6483, 0.5], ["O", "4f", 0, 0.5, 0.2758], ["O", "4g", 0.1552, 0.0627, 0], ["O", "4h", 0.1433, 0.0756, 0.5], ["O", "8i", 0.1156, 0.8016, 0.2461]], "relaxed_in": "r²SCAN+U (U = 2.3 eV on Co and 2.5 eV on Fe)", "starting_structure": "a guess, made by putting other elements into another crystal's structure, and relaxing or resizing it with learned potentials"}, "values": {"log_moment_slope_with_log_volume": 0.32, "hydrostatic_bulk_modulus_GPa": 159}, "ground_state": {"method": "r²SCAN+U", "program": "dft", "energy_above_hull_meV_per_atom": 29, "magnetic_order": "antiferromagnetic"}, "notes_on_the_results": {"notes": ["With 2% less and more volume (steps of 0.02 in ln V), and the shape and atoms relaxed, in the same magnetic order, the pressure changes by +3.37 and −3.01 GPa, which is a bulk modulus of 159 GPa. Each 1% of volume changes a by 0.61%, b by 0.15% and c by 0.24%.", "The integral of the spin density's size, which is 0.61 μB per atom, changes by −0.57% when squeezed and by +0.72% when stretched, so d ln m/d ln V is 0.32.", "The remaining notes are on the crystal's structure and ground state.", "The crystal comes out as a metal with its U, which suits insulators: a U favours moments, and an order of charges or orbitals that would open a gap can be missed."]}, "run_times": {"this_property": ["r²SCAN+U relaxation in a fixed cell, 6 runs (64 atoms, 120 k-points, spin-polarised): from 7.0 min (5 steps) to 14 min (6 steps) on 16 vCPUs (Intel Xeon), summing to 58 min."]}}